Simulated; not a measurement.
{"formula": "Pd9Au2Bi", "space_group": "P4/mmm", "property": "optical response and colour of a metal", "method": {"name": "r²SCAN", "program": "dft", "known_error": "In our tests on 21 metals, its reflectance near 633 nm missed the measured one by 4 percentage points in the median, but by 19 to 28 in copper, TiN and AuAl₂, and in an earlier test by 38 in VN."}, "notes": ["The spectrum is that of independent particles, without local fields or spin–orbit coupling. The free electrons' damping isn't calculated, but taken as 0.1 eV. The transitions between bands are smeared by 0.1 eV, and their lifetimes, which would smooth peaks and dips, are left out.", "A reflectance is a flat surface's at normal incidence, and the colour is that of its mirror reflection in daylight. They and ε are means over polarisations. The film is free-standing and has that mean ε, and the sunlight is AM1.5G. The sphere is far smaller than the wavelength, and a value for a range is a mean over photon energy.", "The lowest plasmon is taken as the first energy at which ε₁ rises through zero with an ε₂ under 2, or under 5 if that zero is sharp."], "structure": {"cell": {"a": 4.06, "c": 11.695}, "sites": [["Pd", "1a", 0, 0, 0], ["Pd", "2e", 0, 0.5, 0.5], ["Pd", "2g", 0, 0, 0.3359], ["Pd", "4i", 0, 0.5, 0.172], ["Au", "2h", 0.5, 0.5, 0.3382], ["Bi", "1c", 0.5, 0.5, 0]], "relaxed_in": "r²SCAN", "starting_structure": "a calculated one from the Alexandria database"}, "values": {"unscreened_plasma_energy_of_free_electrons_eV": 3.08, "least_unscreened_plasma_energy_over_polarisations_eV": 3.0, "polarisation_of_plasmon_and_onset": "none, as they are those of the mean ε", "lowest_plasmon_eV": null, "interband_onset_eV": null, "reflectance_percent": {"450 nm": 58, "550 nm": 62, "633 nm": 65, "650 nm": 66}, "permittivity_at_633_nm": {"ε1": -10, "ε2": 19}, "interband_ε2": {"0.5 eV": 151, "0.75 eV": 85, "1 eV": 58, "1.25 eV": 39, "1.5 eV": 30, "2 eV": 18, "3 eV": 11, "5 eV": 5.3}, "plasmonic_quality_−ε1/ε2_at_633_nm": 0.54, "colour_CIELAB": {"L*": 83, "a*": 0, "b*": 4, "C*": 4}, "sunlight_absorbed_by_an_opaque_piece_percent": 32, "daylight_through_a_10_nm_film_percent": 24, "width_of_hyperbolic_range_eV": 0.0, "absorption_of_a_small_sphere_in_water_um2_per_um3": {"400 to 700 nm": 17, "700 to 1350 nm": 3.6}, "mean_interband_ε2_from_800_to_2500_nm": 65}, "ground_state": {"method": "r²SCAN", "program": "dft", "energy_above_hull_meV_per_atom": 14, "magnetic_order": "none"}, "notes_on_the_results": {"notes": ["The free electrons' plasma energy is 3.08 eV (3.1 across c and 3.0 along c). The mean ε₁ first rises through zero at 0.25 eV, but with an ε₂ of 258 that is too damped to count as a plasmon. The mean ε has no plasmon up to 24 eV.", "The mean ε₂ of the transitions between bands is already over 1 at 0.3 eV, the lowest energy that is looked at, so no onset is given.", "The absorption of a small sphere of it in water has no strong, clear peak between 0.5 and 5 eV, but rises to 92 μm² per μm³ by 5 eV. The sphere's plasmon needs ε₁ near −3.5 and a small ε₂.", "From 7.44 eV to 7.52 eV, ε₁ is negative for one polarisation and positive for another. But to count as hyperbolic it has to be larger in size than ε₂ in both, and no such range is 0.05 eV wide. Within that stretch it comes nearest at 7.47 eV, where ε is −0.04 + 3.1i across c and 0.04 + 2.7i along c."]}, "run_times": {"this_property": ["r²SCAN single point with independent-particle optics (12 atoms, 324 k-points, 162-point k-mesh for the optics, 212 bands, k·p interpolation between the k-points): 2.3 min on 4 vCPUs (AMD EPYC)."]}}